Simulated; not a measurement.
{"formula": "ZnGaAl2", "space_group": "P6_3/mmc", "property": "Bader charges", "method": {"name": "r²SCAN, with Bader's analysis of the density", "program": "our DFT code", "known_error": "In our tests on over 100 crystals, our DFT code's and VASP's mean charges of an element differed by 0.01 e in the median, and by about 0.3 e at most, in perchlorates, where our DFT code's match a calculation with all the electrons."}, "notes": ["A Bader charge is not an oxidation state: in a salt it's usually smaller, and in an alloy it also counts how the atoms share the space.", "Our own script averages the atoms' charges, and gives any maximum of the density on a bond between two like atoms of a non-metal or metalloid to those atoms.", "Electrons between the atoms, as in an electride, count as an atom's unless the density has a maximum there."], "values": {"mean_charges_e": {"Zn": -0.45, "Ga": -0.55, "Al": 0.5}, "mean_basin_volumes_Å3": {"Zn": 16.9, "Ga": 18.5, "Al": 13.9}}, "structure": {"cell": {"a": 2.861, "c": 17.856}, "sites": [["Zn", "2c", "1/3", "2/3", 0.25], ["Ga", "2a", 0, 0, 0], ["Al", "4f", "1/3", "2/3", 0.6273]], "relaxed_in": "r²SCAN", "starting_structure": "a calculated one from the Alexandria database"}, "ground_state": {"method": "r²SCAN", "program": "our DFT code", "energy_above_hull_meV_per_atom": 62, "magnetic_order": "none"}, "run_times": {"this_property": ["Our DFT code, r²SCAN single point with Bader charges (8 atoms, 867 k-points): 21 s on 4 vCPUs (Intel Xeon)."]}}